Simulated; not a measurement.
{"material": "Ti₃Rh₅ on AlGaN₂(0001)", "family": "contacts to nitride semiconductors", "design": {"semiconductor": "AlGaN2", "face": "(0001)", "contact": "Ti3Rh5"}, "name": "Ti₃Rh₅ on AlGaN₂(0001)", "semiconductor": "AlGaN2", "semiconductor_face": "(0001)", "contact": "Ti3Rh5", "contact_structure": "relaxed from COD 1523696", "contact_space_group": "Pbam", "spin": "none, so any magnetic order is left out", "terminating_element": null, "segregated_element": null, "method": "Periodic cells of alternating semiconductor and contact, each with two interfaces and its own orientation of the contact, which takes the strain. The learned potential PET-MAD chose each cell's endings and arrangement. Our DFT code then relaxed all but the semiconductor's middle in r²SCAN (PAW, 480 eV). A barrier joins r²SCAN's Fermi level to the bulk's HSE06 band edges through the electrostatic potential in that middle, with spin–orbit coupling in the valence edge. It is the named face's, and the interface energy is the mean of that face's and the opposite one's. The interface energy is against the bulk semiconductor and the strained contact, whose strain energy is the learned potential's, at the chemical potentials given, which are in the middle of any range that is left free, and against the pure element for any added atoms. That with no reservoir has each cell at the potentials that favour it least, of those that the two crystals allow with the difference between the two mixed elements held as given. A relaxation has settled once its forces are under 0.12 eV/Å and the next step promises under 0.03 eV, or once they are under 0.35 eV/Å and two steps have gained under 0.03 eV.", "check_against_measurements": {"summary": "This method failed its comparison with measurements on such contacts. Against published electron barriers of 13 contacts on GaN and AlN, it was 1.16 eV off (root mean square), though studies of n-type and p-type layers differ by more than that among themselves. Within one study, the difference between two contacts was 1.00 eV off, which is worse than the 0.42 eV of predicting none. AlGaN₂, BN, most compounds and interface energies are unchecked. That comparison came before the search was made to favour stoichiometric faces, and a rerun of most of its cases was still worse than predicting none. The calculated gaps of GaN and AlN are 3.15 and 5.61 eV, against a measured 3.43 (Liu et al., MRS Proceedings) and 6.02 (Physical Review B 82, 075208, 2010). So these values are this method's, and aren't known to be a real contact's.", "properties": {}}, "notes": ["with one cell, the barrier is that of the arrangement found, and another search could give a different one", "across this face the ordered alloy is a stack of pure planes, and each face is tried with only three of its four endings, so which parent compound's layer the contact meets, and a surplus of up to a plane, needn't be a preference", "on this polar face the barrier is rough, as the potential's slope in the semiconductor's middle is followed in a straight line to the face", "every interface is clean and at 0 K; the search lets the outer 3 to 4 Å of each crystal mix, which for a reactive metal can take up most or all of the contact, as that may be only 11 Å thick", "the search is short and can miss the lowest arrangement, and the barriers have no image lowering or band bending", "the k-mesh is shifted to leave out the zone's centre, so states at a band's very edge aren't sampled; a negative barrier means that the Fermi level lies in the band, and its size is rough", "VASP supplied the band edges' small steps from the k-mesh to the true extrema, and the spin–orbit shift", "the two mixed elements' chemical potentials differ as the energies of formation of AlN and GaN do, or as nearly as the contact allows", "in choosing the cells, any more or less N than a stoichiometric face has was priced at whichever end of the semiconductor's range of chemical potentials favours it least", "AlGaN₂ is an ordered crystal, which stands for the alloy with equal parts", "the search could add or remove outer atoms, so the element that meets the contact needn't be the one that usually ends this face"], "electron_barrier_eV": 1.76, "hole_barrier_eV": 2.42, "hse06_band_gap_eV": 4.18, "interface_energy_J_per_m2": 1.83, "interface_energy_with_no_reservoir_J_per_m2": 2.43, "values_are": "means over the cells", "cells_without_a_result": 0, "barrier_standard_error_eV": 0.27, "barrier_standard_error_is": "from the 0.27 eV by which such a contact's cells usually scatter", "chemical_potentials_against_the_elements_eV": {"Al": -2.6, "Ga": -0.65, "N": -0.65, "Ti": -1.12, "Rh": -0.67}, "cells": [{"contact_face": "(010)", "contact_strains_percent": [2.1, 1.5], "area_angstrom2": 68.5, "formula": "Al32Ga40N73Rh55Ti37", "electron_barrier_eV": 1.76, "hole_barrier_eV": 2.42, "interface_energy_J_per_m2": 1.83, "rough_electron_barrier_at_the_opposite_face_eV": 1.21, "k_mesh": [6, 2, 1], "largest_force_eV_per_angstrom": 0.013, "relaxation_settled": true, "thickest_mixed_layer_angstrom": 1.1, "contact_atoms": 92, "contact_atoms_over_3.6_angstrom_from_the_semiconductors": 69, "structure_from_the_learned_potential": {"lattice_angstrom": [[0.0, 5.448, 0.0], [-12.582, 0.0, 0.0], [4.903, 0.138, 43.216]], "species": ["Ti", "Ti", "Ti", "Rh", "Rh", "Rh", "Ti", "Rh", "Rh", "Ti", "Rh", "Rh", "Rh", "N", "Ti", "Rh", "Ti", "Ti", "Ti", "Ti", "N", "N", "N", "N", "N", "N", "N", "N", "Ga", "Ga", "Ga", "Ga", "Ga", "Ga", "Ga", "Ga", "N", "N", "N", "N", "N", "N", "N", "N", "Al", "Al", "Al", "Al", "Al", "Al", "Al", "Al", "N", "N", "N", "N", "N", "N", "N", "N", "Ga", "Ga", "Ga", "Ga", "Ga", "Ga", "Ga", "Ga", "N", "N", "N", "N", "N", "N", "N", "N", "Al", "Al", "Al", "Al", "Al", "Al", "Al", "Al", "N", "N", "N", "N", "N", "N", "N", "N", "Ga", "Ga", "Ga", "Ga", "Ga", "Ga", "Ga", "Ga", "N", "N", "N", "N", "N", "N", "N", "N", "Al", "Al", "Al", "Al", "Al", "Al", "Al", "Al", "N", "N", "N", "N", "N", "N", "N", "N", "Ga", "Ga", "Ga", "Ga", "Ga", "Ga", "Ga", "Ga", "Al", "Al", "N", "N", "N", "Al", "N", "N", "N", "N", "Al", "Al", "Al", "N", "Al", "Al", "N", "N", "N", "Ga", "Ga", "N", "N", "Ga", "Ga", "N", "N", "Ga", "Ga", "N", "Ga", "Ga", "Rh", "Ti", "Ti", "Ti", "Rh", "Rh", "Rh", "Ti", "Rh", "Rh", "Ti", "Ti", "Rh", "Rh", "Rh", "Rh", "Ti", "Ti", "Ti", "Rh", "Rh", "Rh", "Rh", "Rh", "Rh", "Ti", "Ti", "Ti", "Rh", "Rh", "Rh", "Ti", "Ti", "Ti", "Rh", "Rh", "Rh", "Rh", "Rh", "Rh", "Ti", "Ti", "Ti", "Rh", "Rh", "Rh", "Rh", "Rh", "Rh", "Ti", "Ti", "Ti", "Rh", "Rh", "Rh", "Ti", "Ti", "Ti", "Rh", "Rh", "Rh", "Rh", "Rh", "Rh", "Ti", "Ti", "Ti", "Rh", "Rh", "Rh", "Rh", "Rh", "Rh"], "cartesian_positions_angstrom": [[-12.284, 0.962, -15.378], [-3.827, 0.962, -15.343], [-8.006, 0.94, -15.349], [-12.294, 3.552, -15.099], [-3.924, 3.622, -15.018], [-7.875, 3.646, -15.001], [-10.135, 4.418, -14.243], [-5.932, 1.731, -14.112], [-10.172, 1.823, -14.037], [-1.758, 4.39, -13.952], [-1.704, 1.802, -13.931], [-12.219, 5.356, -12.903], [-3.704, 0.029, -12.832], [-6.193, 3.221, -12.732], [-6.32, 5.175, -12.644], [-8.751, 5.369, -12.59], [-11.747, 2.693, -12.504], [-8.056, 2.746, -12.476], [-4.317, 2.88, -12.456], [-1.632, 1.016, -11.638], [-6.269, 0.021, -10.609], [-11.069, 2.721, -10.59], [-0.094, 0.027, -10.592], [-3.077, 0.039, -10.551], [-9.42, 0.011, -10.545], [-7.899, 2.717, -10.51], [-4.655, 2.742, -10.477], [-1.574, 2.6, -10.468], [-11.006, 4.566, -9.988], [-6.29, 1.83, -9.91], [-4.708, 4.588, -9.892], [-9.481, 1.804, -9.897], [-7.861, 4.566, -9.88], [-1.567, 4.408, -9.832], [-12.513, 1.801, -9.718], [-3.208, 1.819, -9.676], [-11.02, 4.542, -7.978], [-6.287, 1.822, -7.948], [-4.708, 4.553, -7.934], [-9.451, 1.825, -7.939], [-7.854, 4.549, -7.93], [-1.572, 4.513, -7.9], [-12.572, 1.806, -7.834], [-3.15, 1.808, -7.803], [-9.441, 0.004, -7.354], [-7.867, 2.729, -7.35], [-6.293, 0.012, -7.331], [-10.986, 2.746, -7.309], [-12.566, 5.42, -7.3], [-4.748, 2.74, -7.298], [-3.148, 5.422, -7.277], [-1.566, 2.715, -7.251], [-9.44, 0.002, -5.462], [-11.004, 2.732, -5.436], [-6.291, 5.453, -5.449], [-7.866, 2.725, -5.46], [-3.146, 5.438, -5.415], [-4.73, 2.731, -5.429], [0.002, -0.008, -5.43], [-1.571, 2.722, -5.4], [-10.999, 4.543, -4.748], [-12.57, 1.813, -4.747], [-7.868, 4.541, -4.766], [-9.431, 1.815, -4.761], [-4.73, 4.543, -4.744], [-6.302, 1.818, -4.754], [-1.569, 4.541, -4.735], [-3.156, 1.816, -4.745], [-11.009, 4.54, -2.798], [-12.582, 1.816, -2.798], [-7.864, 4.54, -2.798], [-9.436, 1.816, -2.798], [-4.718, 4.54, -2.798], [-6.291, 1.816, -2.798], [-1.573, 4.54, -2.798], [-3.145, 1.816, -2.798], [-9.436, 0.0, -2.226], [-11.009, 2.724, -2.226], [-6.291, 5.448, -2.226], [-7.864, 2.724, -2.226], [-3.145, 5.448, -2.226], [-4.718, 2.724, -2.226], [0.0, 0.0, -2.226], [-1.573, 2.724, -2.226], [-9.436, 0.0, -0.334], [-11.009, 2.724, -0.334], [-6.291, 5.448, -0.334], [-7.864, 2.724, -0.334], [-3.145, 5.448, -0.334], [-4.718, 2.724, -0.334], [0.0, 0.0, -0.334], [-1.573, 2.724, -0.334], [-11.009, 4.54, 0.334], [-12.582, 1.816, 0.334], [-7.864, 4.54, 0.334], [-9.436, 1.816, 0.334], [-4.718, 4.54, 0.334], [-6.291, 1.816, 0.334], [-1.573, 4.54, 0.334], [-3.145, 1.816, 0.334], [-11.009, 4.54, 2.3], [-12.582, 1.816, 2.3], [-7.864, 4.54, 2.3], [-9.436, 1.816, 2.3], [-4.718, 4.54, 2.3], [-6.291, 1.816, 2.3], [-1.573, 4.54, 2.3], [-3.145, 1.816, 2.3], [-9.436, 0.0, 2.872], [-11.009, 2.724, 2.872], [-6.291, 5.448, 2.872], [-7.864, 2.724, 2.872], [-3.145, 5.448, 2.872], [-4.718, 2.724, 2.872], [0.0, 0.0, 2.872], [-1.573, 2.724, 2.872], [-9.437, -0.016, 4.763], [-11.023, 2.723, 4.765], [-6.274, 5.444, 4.768], [-7.851, 2.723, 4.765], [-3.147, 5.457, 4.781], [-4.704, 2.735, 4.785], [-0.019, -0.004, 4.768], [-1.589, 2.735, 4.785], [-11.027, 4.544, 5.408], [-12.603, 1.811, 5.41], [-7.846, 4.544, 5.408], [-9.437, 1.812, 5.368], [-4.703, 4.549, 5.458], [-6.27, 1.811, 5.41], [-1.589, 4.549, 5.457], [-3.146, 1.812, 5.467], [-6.265, 0.019, 7.991], [-0.026, 0.019, 7.99], [-9.436, 1.8, 7.313], [-6.266, 1.806, 7.372], [-0.025, 1.806, 7.372], [-3.144, 0.013, 8.1], [-1.596, 4.56, 7.454], [-4.695, 4.561, 7.456], [-11.037, 4.542, 7.387], [-7.835, 4.542, 7.387], [-9.437, -0.005, 7.875], [-7.858, 2.692, 7.846], [-11.014, 2.692, 7.847], [-3.145, 1.813, 7.468], [-4.727, 2.739, 7.98], [-1.564, 2.74, 7.981], [-9.439, -0.058, 9.751], [-7.866, 2.628, 9.709], [-11.008, 2.629, 9.71], [-7.819, 4.401, 10.318], [-11.059, 4.401, 10.32], [-4.766, 2.756, 9.865], [-1.528, 2.758, 9.867], [-3.146, 1.972, 10.572], [-9.437, 1.852, 10.475], [-6.262, 5.462, 9.951], [-12.614, 5.462, 9.948], [-12.557, 1.876, 10.627], [-6.317, 1.877, 10.631], [-3.146, 0.041, 10.14], [-4.767, 4.472, 10.758], [-1.524, 4.475, 10.766], [-9.439, 5.361, 11.927], [-7.175, 5.667, 12.747], [-11.703, 5.668, 12.748], [-3.154, 0.239, 12.656], [-11.455, 3.06, 12.83], [-7.427, 3.059, 12.831], [-3.157, 3.047, 12.85], [-9.441, 1.962, 13.88], [-1.122, 4.847, 13.875], [-5.178, 4.844, 13.888], [-1.071, 2.173, 13.784], [-5.231, 2.17, 13.792], [-9.441, 4.609, 14.283], [-11.578, 1.097, 15.041], [-7.305, 1.098, 15.043], [-3.146, 1.112, 15.025], [-11.569, 3.89, 15.406], [-7.317, 3.891, 15.409], [-3.149, 3.959, 15.425], [-1.08, 2.703, 16.258], [-5.214, 2.707, 16.259], [-9.44, 2.678, 16.347], [-1.063, 5.428, 16.657], [-5.238, 5.434, 16.66], [-9.442, 5.455, 16.77], [-11.546, 1.182, 17.642], [-3.15, 1.185, 17.605], [-7.341, 1.183, 17.642], [-11.548, 3.736, 17.985], [-3.146, 3.749, 17.968], [-7.331, 3.736, 17.985], [-1.057, 4.692, 19.054], [-5.241, 4.69, 19.052], [-9.442, 4.687, 19.088], [-1.06, 1.969, 19.045], [-5.236, 1.966, 19.047], [-9.442, 1.972, 19.082], [-11.549, 0.201, 20.15], [-3.147, 0.203, 20.14], [-7.333, 0.202, 20.148], [-11.547, 2.763, 20.519], [-3.145, 2.762, 20.515], [-7.334, 2.761, 20.514], [-1.056, 3.984, 21.44], [-5.24, 3.969, 21.422], [-9.441, 3.959, 21.438], [-1.056, 1.261, 21.79], [-5.236, 1.248, 21.8], [-9.448, 1.238, 21.802], [-11.55, 5.488, 22.73], [-3.135, 5.486, 22.724], [-7.342, 5.494, 22.718], [-11.543, 2.932, 23.086], [-3.144, 2.931, 23.083], [-7.337, 2.926, 23.078], [-1.048, 1.972, 24.165], [-5.233, 1.974, 24.168], [-9.454, 1.982, 24.163], [-1.048, 4.701, 24.194], [-5.242, 4.697, 24.144], [-9.44, 4.71, 24.142], [-11.532, 0.999, 25.252], [-3.13, 1.021, 25.257], [-7.362, 1.027, 25.234], [-11.535, 3.894, 25.646], [-3.129, 3.912, 25.656], [-7.359, 3.893, 25.586], [-1.043, 2.66, 26.52], [-5.206, 2.737, 26.522], [-9.474, 2.634, 26.548], [-1.033, 5.369, 26.964], [-5.254, 5.47, 26.79], [-9.435, 5.348, 26.898]]}, "structure_relaxed_in_r2scan": {"lattice_angstrom": [[0.0, 5.448, 0.0], [-12.582, 0.0, 0.0], [4.871, 0.057, 43.247]], "species": ["Ti", "Ti", "Ti", "Rh", "Rh", "Rh", "Ti", "Rh", "Rh", "Ti", "Rh", "Rh", "Rh", "N", "Ti", "Rh", "Ti", "Ti", "Ti", "Ti", "N", "N", "N", "N", "N", "N", "N", "N", "Ga", "Ga", "Ga", "Ga", "Ga", "Ga", "Ga", "Ga", "N", "N", "N", "N", "N", "N", "N", "N", "Al", "Al", "Al", "Al", "Al", "Al", "Al", "Al", "N", "N", "N", "N", "N", "N", "N", "N", "Ga", "Ga", "Ga", "Ga", "Ga", "Ga", "Ga", "Ga", "N", "N", "N", "N", "N", "N", "N", "N", "Al", "Al", "Al", "Al", "Al", "Al", "Al", "Al", "N", "N", "N", "N", "N", "N", "N", "N", "Ga", "Ga", "Ga", "Ga", "Ga", "Ga", "Ga", "Ga", "N", "N", "N", "N", "N", "N", "N", "N", "Al", "Al", "Al", "Al", "Al", "Al", "Al", "Al", "N", "N", "N", "N", "N", "N", "N", "N", "Ga", "Ga", "Ga", "Ga", "Ga", "Ga", "Ga", "Ga", "Al", "Al", "N", "N", "N", "Al", "N", "N", "N", "N", "Al", "Al", "Al", "N", "Al", "Al", "N", "N", "N", "Ga", "Ga", "N", "N", "Ga", "Ga", "N", "N", "Ga", "Ga", "N", "Ga", "Ga", "Rh", "Ti", "Ti", "Ti", "Rh", "Rh", "Rh", "Ti", "Rh", "Rh", "Ti", "Ti", "Rh", "Rh", "Rh", "Rh", "Ti", "Ti", "Ti", "Rh", "Rh", "Rh", "Rh", "Rh", "Rh", "Ti", "Ti", "Ti", "Rh", "Rh", "Rh", "Ti", "Ti", "Ti", "Rh", "Rh", "Rh", "Rh", "Rh", "Rh", "Ti", "Ti", "Ti", "Rh", "Rh", "Rh", "Rh", "Rh", "Rh", "Ti", "Ti", "Ti", "Rh", "Rh", "Rh", "Ti", "Ti", "Ti", "Rh", "Rh", "Rh", "Rh", "Rh", "Rh", "Ti", "Ti", "Ti", "Rh", "Rh", "Rh", "Rh", "Rh", "Rh"], "cartesian_positions_angstrom": [[-12.244, 0.999, -15.422], [-3.818, 1.003, -15.381], [-7.995, 0.973, -15.349], [-12.275, 3.561, -15.087], [-3.934, 3.616, -15.005], [-7.929, 3.61, -15.057], [-10.127, 4.502, -14.191], [-5.936, 1.744, -14.089], [-10.151, 1.91, -13.996], [-1.77, 4.457, -13.99], [-1.695, 1.866, -13.958], [-12.237, 5.49, -12.931], [-3.685, 0.149, -12.845], [-6.173, 3.264, -12.752], [-6.313, 5.183, -12.62], [-8.731, 5.41, -12.58], [-11.751, 2.721, -12.51], [-8.036, 2.812, -12.488], [-4.294, 2.901, -12.484], [-1.626, 1.033, -11.685], [-6.264, 0.026, -10.581], [-11.091, 2.725, -10.584], [-0.088, 0.022, -10.537], [-3.073, 0.036, -10.502], [-9.425, 0.01, -10.513], [-7.9, 2.726, -10.517], [-4.648, 2.745, -10.488], [-1.577, 2.604, -10.433], [-11.017, 4.567, -9.986], [-6.284, 1.84, -9.931], [-4.696, 4.586, -9.906], [-9.49, 1.812, -9.924], [-7.86, 4.57, -9.895], [-1.566, 4.422, -9.83], [-12.525, 1.794, -9.717], [-3.204, 1.812, -9.688], [-11.018, 4.539, -7.949], [-6.288, 1.823, -7.938], [-4.712, 4.548, -7.916], [-9.45, 1.829, -7.929], [-7.851, 4.547, -7.912], [-1.573, 4.516, -7.873], [-12.572, 1.806, -7.814], [-3.153, 1.808, -7.791], [-9.44, 0.005, -7.366], [-7.868, 2.729, -7.358], [-6.292, 0.011, -7.341], [-10.986, 2.744, -7.311], [-12.566, 5.42, -7.303], [-4.748, 2.739, -7.304], [-3.15, 5.423, -7.286], [-1.569, 2.715, -7.26], [-9.438, 0.002, -5.453], [-11.002, 2.73, -5.421], [-6.29, 5.453, -5.439], [-7.865, 2.724, -5.449], [-3.146, 5.438, -5.405], [-4.729, 2.729, -5.417], [0.003, -0.009, -5.416], [-1.571, 2.719, -5.389], [-10.998, 4.542, -4.756], [-12.57, 1.811, -4.754], [-7.866, 4.54, -4.776], [-9.429, 1.813, -4.768], [-4.729, 4.542, -4.752], [-6.302, 1.817, -4.761], [-1.569, 4.539, -4.743], [-3.156, 1.814, -4.753], [-11.009, 4.54, -2.798], [-12.582, 1.816, -2.798], [-7.864, 4.54, -2.798], [-9.436, 1.816, -2.798], [-4.718, 4.54, -2.798], [-6.291, 1.816, -2.798], [-1.573, 4.54, -2.798], [-3.145, 1.816, -2.798], [-9.436, 0.0, -2.226], [-11.009, 2.724, -2.226], [-6.291, 5.448, -2.226], [-7.864, 2.724, -2.226], [-3.145, 5.448, -2.226], [-4.718, 2.724, -2.226], [0.0, 0.0, -2.226], [-1.573, 2.724, -2.226], [-9.436, 0.0, -0.334], [-11.009, 2.724, -0.334], [-6.291, 5.448, -0.334], [-7.864, 2.724, -0.334], [-3.145, 5.448, -0.334], [-4.718, 2.724, -0.334], [0.0, 0.0, -0.334], [-1.573, 2.724, -0.334], [-11.009, 4.54, 0.334], [-12.582, 1.816, 0.334], [-7.864, 4.54, 0.334], [-9.436, 1.816, 0.334], [-4.718, 4.54, 0.334], [-6.291, 1.816, 0.334], [-1.573, 4.54, 0.334], [-3.145, 1.816, 0.334], [-11.009, 4.54, 2.3], [-12.582, 1.816, 2.3], [-7.864, 4.54, 2.3], [-9.436, 1.816, 2.3], [-4.718, 4.54, 2.3], [-6.291, 1.816, 2.3], [-1.573, 4.54, 2.3], [-3.145, 1.816, 2.3], [-9.436, 0.0, 2.872], [-11.009, 2.724, 2.872], [-6.291, 5.448, 2.872], [-7.864, 2.724, 2.872], [-3.145, 5.448, 2.872], [-4.718, 2.724, 2.872], [0.0, 0.0, 2.872], [-1.573, 2.724, 2.872], [-9.436, -0.018, 4.749], [-11.023, 2.722, 4.755], [-6.271, 5.443, 4.758], [-7.85, 2.722, 4.755], [-3.145, 5.459, 4.775], [-4.702, 2.737, 4.779], [-0.02, -0.005, 4.758], [-1.589, 2.737, 4.779], [-11.028, 4.546, 5.41], [-12.604, 1.808, 5.416], [-7.844, 4.546, 5.41], [-9.436, 1.808, 5.37], [-4.701, 4.552, 5.47], [-6.268, 1.808, 5.416], [-1.59, 4.552, 5.47], [-3.145, 1.811, 5.478], [-6.273, 0.016, 8.016], [-0.018, 0.016, 8.016], [-9.436, 1.793, 7.3], [-6.266, 1.804, 7.362], [-0.025, 1.804, 7.362], [-3.145, 0.017, 8.135], [-1.596, 4.566, 7.452], [-4.695, 4.566, 7.452], [-11.037, 4.543, 7.365], [-7.836, 4.543, 7.365], [-9.436, -0.016, 7.892], [-7.859, 2.695, 7.846], [-11.014, 2.695, 7.846], [-3.146, 1.815, 7.464], [-4.731, 2.742, 7.995], [-1.56, 2.743, 7.995], [-9.436, -0.1, 9.751], [-7.871, 2.619, 9.686], [-11.002, 2.62, 9.686], [-7.808, 4.361, 10.398], [-11.065, 4.362, 10.397], [-4.776, 2.759, 9.862], [-1.515, 2.76, 9.862], [-3.145, 1.999, 10.587], [-9.436, 1.812, 10.416], [-6.268, 5.452, 9.952], [-12.605, 5.453, 9.952], [-12.546, 1.876, 10.64], [-6.327, 1.875, 10.64], [-3.146, 0.049, 10.169], [-4.784, 4.46, 10.804], [-1.506, 4.461, 10.806], [-9.437, 5.394, 11.927], [-7.151, 5.682, 12.728], [-11.725, 5.682, 12.726], [-3.149, 0.247, 12.595], [-11.521, 3.032, 12.828], [-7.356, 3.032, 12.828], [-3.15, 3.03, 12.855], [-9.438, 1.982, 13.778], [-1.137, 4.868, 13.83], [-5.159, 4.868, 13.836], [-1.081, 2.169, 13.856], [-5.215, 2.17, 13.859], [-9.439, 4.578, 14.257], [-11.555, 1.043, 15.038], [-7.325, 1.043, 15.04], [-3.148, 1.051, 15.021], [-11.554, 3.868, 15.446], [-7.325, 3.868, 15.447], [-3.148, 3.938, 15.451], [-1.084, 2.647, 16.271], [-5.212, 2.646, 16.275], [-9.44, 2.627, 16.314], [-1.054, 5.36, 16.646], [-5.242, 5.363, 16.644], [-9.439, 5.413, 16.751], [-11.547, 1.143, 17.633], [-3.148, 1.132, 17.604], [-7.331, 1.144, 17.634], [-11.542, 3.692, 17.982], [-3.147, 3.704, 17.967], [-7.336, 3.691, 17.983], [-1.054, 4.694, 19.074], [-5.241, 4.693, 19.067], [-9.44, 4.691, 19.097], [-1.06, 1.969, 19.044], [-5.235, 1.97, 19.052], [-9.44, 1.978, 19.076], [-11.545, 0.26, 20.154], [-3.146, 0.262, 20.145], [-7.332, 0.259, 20.154], [-11.555, 2.813, 20.542], [-3.141, 2.817, 20.537], [-7.329, 2.81, 20.539], [-1.054, 4.069, 21.468], [-5.235, 4.052, 21.445], [-9.444, 4.02, 21.454], [-1.057, 1.348, 21.781], [-5.237, 1.33, 21.793], [-9.443, 1.302, 21.801], [-11.551, 5.55, 22.73], [-3.136, 5.553, 22.723], [-7.339, 5.54, 22.719], [-11.545, 2.995, 23.103], [-3.142, 2.997, 23.098], [-7.336, 2.988, 23.091], [-1.051, 1.988, 24.186], [-5.23, 1.976, 24.182], [-9.451, 1.984, 24.172], [-1.048, 4.732, 24.211], [-5.237, 4.696, 24.174], [-9.443, 4.704, 24.177], [-11.537, 0.958, 25.272], [-3.135, 0.971, 25.277], [-7.348, 0.965, 25.249], [-11.556, 3.856, 25.672], [-3.127, 3.871, 25.666], [-7.347, 3.85, 25.624], [-1.041, 2.566, 26.556], [-5.224, 2.636, 26.558], [-9.48, 2.591, 26.561], [-1.059, 5.275, 27.015], [-5.247, 5.378, 26.845], [-9.445, 5.309, 26.921]]}}], "notes_on_the_results": {"notes": ["the search could add or remove atoms at the chemical potentials given, as if from a reservoir, and the interface energy includes what that gained; had the two crystals been their only source, with pure elements left over or the alloy's proportions shifted, the same cells would give 2.43 J/m², or less if those elements reacted in turn"]}, "run_times": ["structure search with the learned potential PET-MAD (237 atoms): 1,159 s on 16 vCPUs (AMD EPYC).", "r²SCAN relaxation in our DFT code (237 atoms): 1,578 s on 16 vCPUs (Intel Xeon).", "r²SCAN single point in our DFT code (237 atoms): 1,367 s on 60 vCPUs (Intel Xeon)."]}